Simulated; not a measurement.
{"formula": "ScRhCl6", "space_group": "C2", "property": "electric field gradients and quadrupole couplings", "method": {"name": "r²SCAN+rVV10", "program": "dft", "known_error": "In our tests on 74 crystals, 83 quadrupole couplings of various elements lay typically 10% from the measured ones, and within 25% four times in five, though small ones can be far off."}, "notes": ["The gradients are for atoms at rest. Vzz is the tensor's principal value of largest size. A coupling is the size of eQVzz/h, for the isotope's tabulated quadrupole moment Q (Stone, IAEA, INDC(NDS)-0833, 2021). A site's number counts its element's sites in the structure's order.", "The remaining notes are on the crystal's structure and ground state.", "In our tests on compounds of Rh, Ir, Pd, Pt or Au with oxygen or a halogen, the gap in r²SCAN+rVV10 was typically 30 to 50% narrower than HSE06's, which may itself be too wide."], "structure": {"cell": {"a": 6.094, "b": 10.53, "c": 6.165, "beta": 108.77}, "sites": [["Sc", "2a", 0, 0, 0], ["Rh", "2a", 0, 0.333, 0], ["Cl", "4c", 0.2278, 0.1749, 0.239], ["Cl", "4c", 0.2372, 0.336, 0.7651], ["Cl", "4c", 0.238, 0.4883, 0.2368]], "relaxed_in": "r²SCAN+rVV10", "starting_structure": "a calculated one from the Open Quantum Materials Database"}, "values": {"sites": {"Sc": {"Vzz_1e21_V_per_m2": 0.65, "asymmetry": 0.3, "isotope": "45Sc", "quadrupole_coupling_size_MHz": 3.46, "highest_NQR_line_MHz": 0.735}, "Rh": {"Vzz_1e21_V_per_m2": -0.54, "asymmetry": 0.39}, "Cl1": {"Vzz_1e21_V_per_m2": 16.9, "asymmetry": 0.56, "Vzz_axis": "towards a neighbouring Rh", "isotope": "35Cl", "quadrupole_coupling_size_MHz": 33.3, "highest_NQR_line_MHz": 17.5}, "Cl2": {"Vzz_1e21_V_per_m2": 17.0, "asymmetry": 0.56, "Vzz_axis": "towards a neighbouring Rh", "isotope": "35Cl", "quadrupole_coupling_size_MHz": 33.6, "highest_NQR_line_MHz": 17.6}, "Cl3": {"Vzz_1e21_V_per_m2": 16.8, "asymmetry": 0.57, "Vzz_axis": "towards a neighbouring Rh", "isotope": "35Cl", "quadrupole_coupling_size_MHz": 33.2, "highest_NQR_line_MHz": 17.5}}}, "ground_state": {"method": "r²SCAN+rVV10", "program": "dft", "energy_above_hull_meV_per_atom": 17, "magnetic_order": "none"}, "notes_on_the_results": {"notes": ["By Löwdin's projections, Cl1's p orbital along the axis of Vzz holds 1.61 electrons, and the two across it 1.87 each on average; Cl2's p orbital along the axis of Vzz holds 1.61 electrons, and the two across it 1.87 each on average; Cl3's p orbital along the axis of Vzz holds 1.61 electrons, and the two across it 1.88 each on average. These counts move charge from anions to cations, so they compare only between sites with like neighbours, and to about 0.03 electron. In our tests such counts followed large changes of a gradient, but not always those of about 10%."]}, "run_times": {"this_property": ["r²SCAN+rVV10 single point with electric field gradients (8 atoms, 6×6×6 k-mesh): 38 s on 4 vCPUs (Intel Xeon).", "r²SCAN+rVV10 single point (8 atoms, 6×6×6 k-mesh): 37 s on 4 vCPUs (Intel Xeon).", "Together these used 5.0 vCPU-minutes."]}}